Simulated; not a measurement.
{"step": "Ir(acac)2* → Ir(CH3C(O)CHC(CH2)O)(acac)* + H*", "abbreviations": {"acac": "acetylacetonate, C5H7O2"}, "face": "Ir(100)", "about": "Part of a network of reactions for the thermal atomic layer deposition of Ir on itself. The slab was cut from the crystal at rev-vdW-DF2's lattice (a = 3.859 Å), and is 7.7 Å thick, with its lowest 60% of atoms held. In rev-vdW-DF2 its surface energy is 22% above that of the lowest face that was tried, (111). In rev-vdW-DF2's tests of this slab with Cl, CO and an adatom, a finer k-mesh than the energies' moved an energy of adsorption by up to 0.009 eV (0.5%), a wider cell (where the site was the same) by 0.02 eV (0.9%), and more held layers by 0.06 eV (3.3%), where the percentages are of those energies' mean size. This face is as it was cut. A real clean Ir(100) takes on a denser, nearly hexagonal top layer, which many adsorbates undo, and which wasn't calculated.", "method": "Plane-wave PAW DFT in our DFT code. rev-vdW-DF2 made the structures and vibrations, from starts that learned potentials proposed, and r²SCAN+rVV10, optB88-vdW and RPBE are single points on those structures. optB88-vdW is close kin to rev-vdW-DF2, so their agreement shows little, and RPBE has no dispersion, so it binds large fragments too weakly. A star marks what is adsorbed. Each fragment is alone in its cell on a clean face, where a film that grows is crowded and rough. Energies are electronic, with no zero-point energy unless they say so. The slab is Ir125, with its lowest 75 atoms held, in a cell of 1.86 nm² by 25 Å, with a dipole correction. Its k-mesh is 2×2 shifted for structures and 3×3 shifted for energies, which are extrapolated from a Gaussian smearing of 0.2 eV. Each energy had a search for lower electronic states. rev-vdW-DF2's also tested for a magnet, and the other methods have spin only where it found one. Wavenumbers are with the slab held still, so by the reduced mass the stretch of a bond to one of its atoms is too low, by up to about half where that atom is much the lighter. Reactants and products are each at their lowest found, and apart, from runs that aren't among those timed here. Atoms count as bonded within 1.22 times the sum of their covalent radii plus 0.1 Å, and hollows of different stacking aren't told apart.", "search": "The learned potential PET-MAD began 18 scans and 40 guesses with the bonds half made, and refined the lowest, which it also tried at 24 other places. Another learned potential climbed from 32 copies of the lowest tops. A second search began from a low pose of Ir(acac)2* that DFT had relaxed, and DFT also tried pulling that apart. DFT tried 2 of the lowest paths, and a lower one may exist. Moves between sites and conformers are taken to be faster than the step. One calculator jumped between all these structures, which is the likely cause of any warning on its trajectory's energy.", "known_errors": ["Against 15 barriers of small molecules on Ru, Rh, Ir and NiAl, derived from measurements (three are those of functionals that match molecular beams, one of them RPBE), the mean absolute error was 0.41 eV (46% of the mean size) in rev-vdW-DF2, 0.50 (55%) in r²SCAN+rVV10, 0.35 (39%) in optB88-vdW and 0.16 (18%) in RPBE. On average rev-vdW-DF2 put the 7 from the gas 0.56 eV (77%) too low, the 5 splittings on the surface 0.29 eV (31%) too low and the 3 recombinations 0.28 eV (22%) too high. In rev-vdW-DF2, 29 differences between them of over 0.2 eV (0.87 on average) were 58% off, and 86% had the right sign. So rev-vdW-DF2 missed our pass mark (0.2 eV and 25%, with differences under 50% off and 85% right in sign). RPBE met it. Trends between faces are barely tested. No measured case had a halogen, a precursor or a large ligand, or was on Mo or a silicide.", "In all 26 whole reactions that were checked against tabulated enthalpies (of metal halides, carbonyls and RuO₄), all four methods put the way from the gaseous precursor to the film too far uphill, by a mean 1.6 to 1.9 eV a molecule (47% to 57% of the mean size). Their spread doesn't show this error, and how it's shared among the steps is unknown.", "A random 162 steps were searched again on PET-MAD alone, about three times as hard and from another seed. In rev-vdW-DF2 its top was over 0.1 eV lower (about 14% of a typical barrier) in 24, and that much higher in 11. Only 10 of the lower ones were converged saddles that lead to the products, and those were at most 0.5 eV lower.", "As a test of the program alone, VASP made r²SCAN+rVV10 single points on the same structures for 1099 steps of smaller fragments without spin. Its barriers differed from our DFT code's by a mean 0.004 eV (0.6% of their mean size), and by at most 0.03."], "outcome": "The top is a saddle that was converged on DFT's forces, with a negative curvature along its mode. DFT relaxations from its two sides gave the structures before and after it. Those could stop at 0.05 eV/Å, so either may be a shelf and no true minimum.", "top_above_the_reactants_eV": {"rev-vdW-DF2": 0.91, "r²SCAN+rVV10": 0.82, "optB88-vdW": 0.93, "RPBE": 1.13, "range": "0.31 eV, 33% of their mean size (0.11 eV without RPBE)"}, "reaction_energy_eV": {"rev-vdW-DF2": -0.65, "r²SCAN+rVV10": -0.89, "optB88-vdW": -0.53, "RPBE": -0.4, "range": "0.49 eV, 79% of their mean size (0.36 eV without RPBE)", "signs": "agree"}, "rates": {"about": "By transition-state theory, at kT/h over the highest in free energy of the top and the two sides, with no tunnelling, diffusion or count of equivalent paths. Where two fragments meet, a constant is per site, and is to be multiplied by both coverages. The adsorbate's atoms vibrate harmonically on a rigid slab, with imaginary modes and those under 50 cm⁻¹ raised to that, which understates the entropy of what is loosely bound.", "°C": [200, 300, 400], "forward": {"rev-vdW-DF2_zero_point_change_to_the_top_eV": -0.03, "rev-vdW-DF2_prefactor_over_the_top_at_300_°C_per_s": "4.5e+11", "log10_rate_constant_per_s": {"rev-vdW-DF2": [2.3, 3.9, 5.0], "r²SCAN+rVV10": [3.2, 4.7, 5.7], "optB88-vdW": [2.1, 3.7, 4.8], "RPBE": [0.0, 2.0, 3.4], "range": [3.2, 2.7, 2.3], "range_without_RPBE": [1.1, 1.0, 0.9]}}, "backward": {"rev-vdW-DF2_zero_point_change_to_the_top_eV": 0.08, "rev-vdW-DF2_prefactor_over_the_top_at_300_°C_per_s": "1.8e+12", "log10_rate_constant_per_s": {"rev-vdW-DF2": [-5.2, -2.2, -0.1], "r²SCAN+rVV10": [-6.9, -3.6, -1.3], "optB88-vdW": [-4.2, -1.4, 0.6], "RPBE": [-4.9, -1.9, 0.2], "range": [2.7, 2.2, 1.9], "range_without_RPBE": [2.7, 2.2, 1.9]}}}, "in_rev-vdW-DF2": {"apart": {"Ir(acac)2*": "Ir to 4 Ir; C to 1 Ir (×4); O to 1 Ir; O to 2 Ir", "Ir(CH3C(O)CHC(CH2)O)(acac)*": "Ir to 4 Ir; C to 1 Ir (×4); O to 2 Ir; C to 2 Ir; O to 1 Ir", "H*": "H to 2 Ir"}, "along_the_path": {"before": {"eV_against_the_top_on_the_structures_mesh": -0.29, "parting_C25–H27_Å": 1.1, "bonded": "Ir to 1 Ir; C to 1 Ir (×3); C to 2 Ir; O to 1 Ir"}, "top": {"eV_against_the_top_on_the_structures_mesh": 0.0, "parting_C25–H27_Å": 1.29, "bonded": "Ir to 1 Ir; C to 1 Ir (×4); C to 2 Ir; O to 1 Ir; H to 1 Ir"}, "after": {"eV_against_the_top_on_the_structures_mesh": -0.69, "parting_C25–H27_Å": 2.14, "bonded": "Ir to 1 Ir; C to 1 Ir (×4); C to 2 Ir; O to 1 Ir; H to 2 Ir"}}, "at_the_top": {"bonds_to_the_slab_Å": {"Ir1–Ir(s)": [2.49], "C6–Ir(s)": [2.21], "C8–Ir(s)": [2.39, 2.42], "C10–Ir(s)": [2.14], "O15–Ir(s)": [2.23], "C22–Ir(s)": [2.2], "C25–Ir(s)": [2.44], "H27–Ir(s)": [1.76]}, "own_bonds_Å": {"C2–C6": 1.51, "Ir1–O7": 1.96, "C6–O7": 1.33, "C6–C8": 1.48, "C8–C10": 1.47, "C10–C11": 1.51, "Ir1–O15": 2.02, "C10–O15": 1.4, "C16–C20": 1.5, "Ir1–O21": 2.0, "C20–O21": 1.28, "C20–C22": 1.45, "C22–C24": 1.47, "C24–C25": 1.48, "C25–H27": 1.29, "Ir1–O29": 2.02, "C24–O29": 1.28}, "bader_charge_e": -0.2, "bader_charges_e": {"Ir1": 1.08, "C2": 0.03, "C6": 0.58, "O7": -1.0, "C8": -0.14, "C10": 0.42, "C11": 0.04, "O15": -0.97, "C16": 0.01, "C20": 0.75, "O21": -1.06, "C22": -0.12, "C24": 0.75, "C25": -0.09, "O29": -1.05}, "work_function_eV": {"clean": 5.81, "with_it": 4.67}, "d_band_centre_of_the_bonded_atoms_when_clean_eV": -2.03, "largest_move_of_a_slab_atom_Å": 0.13, "wavenumbers_cm-1": "288i 56 66 71 107 115 130 158 174 179 188 208 228 230 243 249 250 265 279 296 304 313 320 335 359 395 419 451 465 478 487 554 578 606 636 680 686 793 828 832 881 901 917 927 938 951 982 993 999 1001 1008 1072 1104 1145 1150 1187 1197 1233 1255 1337 1341 1346 1359 1373 1395 1396 1402 1411 1413 1415 1420 1427 1453 1668 2904 2910 2911 2965 2973 2974 2985 2997 3007 3018 3030 3041 3068", "structure_Å": "Ir1 0.00 0.00 2.49; C2 -1.31 -3.98 2.97; H3 -1.10 -3.96 4.06; H4 -1.00 -4.95 2.56; H5 -2.39 -3.85 2.81; C6 -0.55 -2.83 2.33; O7 -1.00 -1.66 2.77; C8 0.87 -3.08 2.02; H9 1.14 -4.12 2.21; C10 2.03 -2.18 2.10; C11 3.16 -2.56 3.03; H12 3.39 -3.63 2.95; H13 4.06 -1.98 2.79; H14 2.86 -2.33 4.07; O15 1.82 -0.80 2.12; C16 1.40 3.96 3.21; H17 1.13 4.13 4.26; H18 1.19 4.89 2.65; H19 2.47 3.73 3.14; C20 0.58 2.83 2.69; O21 1.08 1.65 2.80; C22 -0.77 3.07 2.23; H23 -1.07 4.12 2.32; C24 -1.89 2.16 2.52; C25 -3.26 2.71 2.55; H26 -3.32 3.78 2.78; H27 -4.14 2.51 1.62; H28 -3.88 2.11 3.23; O29 -1.74 0.94 2.87; Ir(s) -0.48 -0.04 0.05; Ir(s) -0.53 -2.85 0.11; Ir(s) 2.29 -2.80 0.07; Ir(s) 2.30 -0.05 0.08; Ir(s) -0.46 2.72 0.07; Ir(s) -3.22 2.66 0.12"}}, "notes": ["Whatever has over nine atoms other than H is in a wider cell than the rest. Each energy is taken against its own cell's clean slab."], "run_times": ["a search for a fragment's poses with the learned potential PET-MAD (154 atoms): 1,747 s on 16 vCPUs (AMD EPYC).", "a search for a step's saddles with the learned potential PET-MAD, 2 runs (154 atoms): 1,799 to 2,551 s each on 16 vCPUs (AMD EPYC, Intel Xeon).", "rev-vdW-DF2 search for a saddle and its ends in our DFT code, with the learned potential PET-MAD choosing the steps, 3 runs (154 atoms): 2,513 to 3,366 s each on 16 vCPUs (AMD EPYC, Intel Xeon).", "rev-vdW-DF2 relaxation of a slab in our DFT code (125 atoms): 186 s on 16 vCPUs (Intel Xeon).", "a run of our DFT code that needed more memory, 2 runs (125 to 154 atoms): 450 to 637 s each on 16 vCPUs (Intel Xeon).", "rev-vdW-DF2 single point on a slab in our DFT code, with a search for lower electronic states, 2 runs (125 to 154 atoms): 863 to 991 s each on 32 vCPUs (Intel Xeon).", "r²SCAN+rVV10 single point on a slab in our DFT code, with a search for lower electronic states, 2 runs (125 to 154 atoms): 405 to 640 s each on 16 vCPUs (AMD EPYC).", "optB88-vdW single point on a slab in our DFT code, with a search for lower electronic states, 2 runs (125 to 154 atoms): 155 to 352 s each on 16 vCPUs (AMD EPYC, Intel Xeon).", "RPBE single point on a slab in our DFT code, with a search for lower electronic states, 2 runs (125 to 154 atoms): 231 to 490 s each on 16 vCPUs (Intel Xeon).", "rev-vdW-DF2 single point on a slab in our DFT code, with a search for lower electronic states (125 atoms): 291 s on 16 vCPUs (Intel Xeon).", "searches for saddles and their ends with a learned potential, and not DFT (154 atoms): 28 s on one shared H100.", "rev-vdW-DF2 force constants of an adsorbate by finite differences in our DFT code, 5 runs (154 atoms): 2,059 to 3,335 s each on 16 vCPUs (Intel Xeon)."]}